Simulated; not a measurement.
{"formula": "K5PaO5", "space_group": "C2/m", "property": "electric field gradients and quadrupole couplings", "method": {"name": "r²SCAN", "program": "dft", "known_error": "In our tests on 74 crystals, 83 quadrupole couplings of various elements lay typically 10% from the measured ones, and within 25% four times in five, though small ones can be far off."}, "notes": ["The gradients are for atoms at rest. Vzz is the tensor's principal value of largest size. A coupling is the size of eQVzz/h, for the isotope's tabulated quadrupole moment Q (Stone, IAEA, INDC(NDS)-0833, 2021). A site's number counts its element's sites in the structure's order. The gradients are calculated with harder PAW data than usual, which can change the gradients at elements other than Pa by about a tenth.", "Spin–orbit coupling is left out, which can move the gradients at and beside Pa. In our tests it moved some heavy elements' by next to nothing, and Bi's in Bi₂Se₃ by over half.", "The remaining notes are on the crystal's structure and ground state.", "Few compounds of Pa have been made, so a missing competing phase is likelier than usual.", "Where empty 5f levels set the gap, that in r²SCAN can be far narrower than a hybrid functional's, and we haven't tested it against measurement.", "With spin–orbit coupling a gap in r²SCAN is usually too narrow, so it needn't be nearer the real one than the gap without."], "caution": "Some of these results are doubtful; see the notes after them.", "values": {"sites": {"K1": {"Vzz_1e21_V_per_m2": 8.76, "asymmetry": 0.81, "isotope": "39K", "quadrupole_coupling_size_MHz": 12.8, "highest_NQR_line_MHz": 7.05}, "K2": {"Vzz_1e21_V_per_m2": 4.2, "asymmetry": 0.67, "isotope": "39K", "quadrupole_coupling_size_MHz": 6.13, "highest_NQR_line_MHz": 3.28}, "K3": {"Vzz_1e21_V_per_m2": 5.42, "asymmetry": 0.13, "isotope": "39K", "quadrupole_coupling_size_MHz": 7.9, "highest_NQR_line_MHz": 3.96}, "Pa": {"Vzz_1e21_V_per_m2": 44.0, "asymmetry": 0.14, "Vzz_axis": "along b"}, "O1": {"Vzz_1e21_V_per_m2": 1.49, "asymmetry": 0.65, "isotope": "17O", "quadrupole_coupling_size_MHz": 0.92, "highest_NQR_line_MHz": 0.258}, "O2": {"Vzz_1e21_V_per_m2": -0.77, "asymmetry": 0.95, "isotope": "17O", "quadrupole_coupling_size_MHz": 0.474, "highest_NQR_line_MHz": 0.126}, "O3": {"Vzz_1e21_V_per_m2": -0.69, "asymmetry": 0.84, "isotope": "17O", "quadrupole_coupling_size_MHz": 0.426, "highest_NQR_line_MHz": 0.116}}}, "structure": {"cell": {"a": 12.386, "b": 4.984, "c": 7.322, "beta": 109.4}, "sites": [["K", "2a", 0, 0, 0], ["K", "4i", 0.3022, 0, 0.1842], ["K", "4i", 0.3232, 0, 0.6537], ["Pa", "2c", 0, 0, 0.5], ["O", "2d", 0, 0.5, 0.5], ["O", "4i", 0.1265, 0, 0.361], ["O", "4i", 0.133, 0, 0.7802]], "relaxed_in": "r²SCAN", "starting_structure": "a calculated one from the Alexandria database"}, "ground_state": {"method": "r²SCAN", "program": "dft", "energy_above_hull_meV_per_atom": 0, "magnetic_order": "none"}, "notes_on_the_results": {"notes": ["Where the asymmetry is near 1, Vzz's sign and axis say little."]}, "run_times": {"this_property": ["r²SCAN single point with electric field gradients (11 atoms, 200 k-points, 800 eV cutoff): 58 s on 4 vCPUs (Intel Xeon)."]}}